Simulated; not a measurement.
{"formula": "Sr2Pd3Zn", "space_group": "P6_3/mmc", "property": "orbital make-up of the electronic states", "method": {"name": "r²SCAN, with Löwdin's projections of the states", "program": "our DFT code", "known_error": "In our tests on 61 crystals, our DFT code and VASP agreed within 0.05 eV on a centre and 1 point on a share nine times in ten, but another choice of orbitals often changes a share by 10 to 60% of itself, and typically moves a centre by 0.1 eV, or by 0.3 for an early metal's d and 0.7 for a metal's p."}, "notes": ["Our DFT code projects the states on free atoms' orbitals, made orthogonal by Löwdin's method, and our own script averages over energy, so counts and shares are approximate.", "A shell's centre is the mean energy of the middle 80% of its filled states, over all its element's atoms, and its marks are the means around their 10% and 90% points. Its count includes its share of the bonds, so a formally empty shell has one too.", "In our tests against measurement (in arXiv:1505.05245 and arXiv:2007.11150), r²SCAN put the d states of Zn and Cd 1.6 to 3.2 eV too high.", "Energies are from the Fermi level, and states are counted down to −12 eV, or −17 for Zn 3d. A shell may have gaps between its marks, so its centre is a mean and needn't be a level. Weight in a distant band can pull a mark far out, and the centre too.", "Densities of states are of both spins, and are converged to about 5%, except beside narrow peaks and in dips. Those at the Fermi level are averaged over about 0.1 eV, so beside a steep edge they take in its tail.", "The rest of the states lies in shells that aren't named, such as most elements' outer s, or in no orbital, as between the atoms. Most metals' empty p shells aren't projected on, so their neighbours' counts and shares take in part of that weight.", "The empty d shell of Sr is projected on for the shares, and not for the counts.", "The d shell of Sr is wide enough to take in part of the neighbours' states, so its weight at the Fermi level can be too high."], "structure": {"cell": {"a": 5.734, "c": 8.618}, "sites": [["Sr", "4f", "1/3", "2/3", 0.0621], ["Pd", "6h", 0.8355, 0.671, 0.25], ["Zn", "2a", 0, 0, 0]], "relaxed_in": "r²SCAN", "starting_structure": "a calculated one from the Alexandria database"}, "values": {"filled_shells": {"Pd 4d": {"electrons_per_atom": 9.6, "centre_eV": -2.85, "lower_mark_eV": -4.0, "upper_mark_eV": -1.7}, "Zn 3d": {"electrons_per_atom": 10.0, "centre_eV": -7.36, "lower_mark_eV": -7.4, "upper_mark_eV": -7.3}}, "states_at_the_fermi_level_per_eV_per_atom": 0.39, "mean_states_per_eV_per_atom_in_ranges_from_the_fermi_level": {"−1.5 to 0 eV": 0.37, "−0.3 to 0 eV": 0.35, "0 to 0.3 eV": 0.34, "0 to 1.5 eV": 0.5}, "shares_at_the_fermi_level_percent": {"Sr 4d": 44, "Pd 4d": 17, "the rest": 39}, "states_at_the_fermi_level_per_eV_per_atom_of_its_element": {"Sr 4d": 0.51, "Pd 4d": 0.13, "Zn 3d": 0.006}}, "ground_state": {"method": "r²SCAN", "program": "our DFT code", "energy_above_hull_meV_per_atom": 31, "magnetic_order": "none"}, "notes_on_the_results": {"notes": ["Within 1.5 eV of the Fermi level the density of states, per eV and atom and averaged over about 0.1 eV, is highest (0.77) at +1.20 eV. Within 1.5 eV of the Fermi level it is lowest (0.31) at −0.95 eV."]}, "run_times": {"this_property": ["Our DFT code, r²SCAN single point with density of states, 2 runs (12 atoms, 196 k-points, 1,352-point k-mesh for the density of states): 20 to 23 s each on 16 vCPUs (AMD EPYC).", "Of these, the runs added for the analysis of the shells (methods run: r²SCAN) used 6.1 vCPU-minutes.", "Of these, the runs added for the analysis of the Fermi level (methods run: r²SCAN) used 5.3 vCPU-minutes.", "A calculation may also rest on runs that weren't added for it."]}}